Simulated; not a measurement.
{"formula": "KAuSe", "space_group": "Cmcm", "property": "infrared spectrum", "method": {"name": "r²SCAN+rVV10, from the harmonic vibrations at Γ and the Born charges, with the response to a field in r²SCAN", "program": "dft", "known_error": "In our tests of r²SCAN on 200 measured infrared and Raman lines of 41 crystals, half of the frequencies were within 1.6% and nine in ten within 7%, soft ones worst, but no intensity was compared with a measurement."}, "notes": ["By symmetry, the optical modes are 2Ag + 2B1g + 2B3g, seen in Raman spectra alone; 3B1u + 3B2u + 2B3u, seen in infrared spectra alone; and Au, seen in neither.", "Only a few kinds of bond are examined in naming a mode's motion, so it may also stretch others.", "The lines are at their harmonic, transverse frequencies. Stability away from Γ wasn't calculated. Intensities are areas, averaged over directions and for a mole of the formula as it's written. A relative one has the largest as 100, and is null where symmetry forbids the line. Brackets give the direction of the field that is absorbed. Only the main shares of the kinetic energy are given.", "The values leave out spin–orbit coupling.", "The remaining notes are on the crystal's structure and ground state.", "The gap in r²SCAN+rVV10 is typically 20 to 30% too narrow, by our tests.", "With spin–orbit coupling a gap in r²SCAN+rVV10 is usually too narrow, so it needn't be nearer the real one than the gap without."], "caution": "Some of these results are doubtful; see the notes after them.", "structure": {"cell": {"a": 6.413, "b": 8.099, "c": 6.593}, "sites": [["K", "4c", 0, 0.3641, 0.25], ["Au", "4a", 0, 0, 0], ["Se", "4c", 0, 0.7785, 0.25]], "relaxed_in": "r²SCAN+rVV10", "starting_structure": "a measured one from the Crystallography Open Database"}, "values": {"infrared_active_lines": 8, "strongest_line_cm-1": 219, "its_intensity_km_per_mol": 49.3, "total_intensity_km_per_mol": 217, "highest_polar_longitudinal_frequency_cm-1": 246, "lines": [{"frequency_cm-1": 24, "symmetry": "B1g", "relative_intensity": null, "raman_active": true, "kinetic_energy": "Se 71%, K 29%"}, {"frequency_cm-1": 45, "symmetry": "Au", "relative_intensity": null, "raman_active": false, "kinetic_energy": "Au 100%"}, {"frequency_cm-1": 60, "symmetry": "B1u (∥ c)", "relative_intensity": 19, "raman_active": false, "kinetic_energy": "Au 67%, Se 18%, K 15%"}, {"frequency_cm-1": 63, "symmetry": "B2u (∥ b)", "relative_intensity": 6, "raman_active": false, "kinetic_energy": "Au 85%"}, {"frequency_cm-1": 73, "symmetry": "B3u (∥ a)", "relative_intensity": 12, "raman_active": false, "kinetic_energy": "Au 37%, Se 37%, K 26%"}, {"frequency_cm-1": 80, "symmetry": "B1u (∥ c)", "relative_intensity": 56, "raman_active": false, "kinetic_energy": "K 72%, Au 28%"}, {"frequency_cm-1": 104, "symmetry": "B3g", "relative_intensity": null, "raman_active": true, "kinetic_energy": "K 99%"}, {"frequency_cm-1": 115, "symmetry": "B2u (∥ b)", "relative_intensity": 90, "raman_active": false, "kinetic_energy": "K 87%"}, {"frequency_cm-1": 116, "symmetry": "Ag", "relative_intensity": null, "raman_active": true, "kinetic_energy": "K 99%"}, {"frequency_cm-1": 146, "symmetry": "B1g", "relative_intensity": null, "raman_active": true, "kinetic_energy": "K 71%, Se 29%"}, {"frequency_cm-1": 148, "symmetry": "B3u (∥ a)", "relative_intensity": 83, "raman_active": false, "kinetic_energy": "K 62%, Se 38%"}, {"frequency_cm-1": 190, "symmetry": "B3g", "relative_intensity": null, "raman_active": true, "kinetic_energy": "Se 99%", "motion": "stretches Au–Se"}, {"frequency_cm-1": 205, "symmetry": "Ag", "relative_intensity": null, "raman_active": true, "kinetic_energy": "Se 99%", "motion": "stretches Au–Se"}, {"frequency_cm-1": 219, "symmetry": "B1u (∥ c)", "relative_intensity": 100, "raman_active": false, "kinetic_energy": "Se 57%, Au 42%", "motion": "stretches Au–Se"}, {"frequency_cm-1": 235, "symmetry": "B2u (∥ b)", "relative_intensity": 73, "raman_active": false, "kinetic_energy": "Se 58%, Au 42%", "motion": "stretches Au–Se"}]}, "ground_state": {"method": "r²SCAN+rVV10", "program": "dft", "energy_above_hull_meV_per_atom": 0, "magnetic_order": "none"}, "notes_on_the_results": {"notes": ["The second strongest line, at 115 cm⁻¹, is 90% as strong as the strongest, so a small error could make them change places.", "The Born charges, as means over directions and each element's atoms, are 1.25 for K, 0.18 for Au and −1.44 for Se. A line's dipole needn't follow from the mean Born charges, since their principal values run from −0.55 to 1.45 for Au and from −1.85 to −0.70 for Se."]}, "run_times": {"this_property": ["r²SCAN+rVV10 finite-difference Γ-point phonons with their ground state (6 atoms, 108 k-points): 27 s on 16 vCPUs (AMD EPYC).", "r²SCAN DFPT permittivity and Born charges with their ground state (6 atoms, 108 k-points, further k-points of its own for the field's response): 12 s on 16 vCPUs (AMD EPYC).", "Together these used 10 vCPU-minutes."]}}